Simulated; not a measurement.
{"formula": "Ti2Mn3Ge", "space_group": "P6_3/mmc", "property": "magnetocrystalline anisotropy and orbital moments", "method": {"name": "r²SCAN with spin–orbit coupling, in the projected form, by second variation, summed by tetrahedra, without the spins' canting", "program": "dft", "known_error": "On 20 ferromagnetic metals in our tests, given their measured structures and orders, it had the measured easy direction for 16 and the anisotropy constant within a factor of two for 10, but another order can reverse its sign. r²SCAN has no unique form for spins that can tilt. On 60 random magnets with small cells, in the DFT code but with smearing, older PAW data and coarser k-meshes, the spin–orbit part in its multicollinear form, which we trust less, differed from the projected form's by a median of 21%, and had the other sign for 6."}, "notes": ["The anisotropy is for 0 K, and includes the dipolar energy. We haven't tested the orbital moments against measurements.", "The remaining notes are on the crystal's structure and ground state.", "r²SCAN can give a metal moments that are too large, or that the real one lacks, and can choose the wrong order."], "caution": "The crystal's structure or ground state is in some doubt; see the notes after the results.", "structure": {"cell": {"a": 4.918, "c": 8.116}, "sites": [["Ti", "4f", "1/3", "2/3", 0.0634], ["Mn", "6h", 0.8271, 0.6542, 0.25], ["Ge", "2a", 0, 0, 0]], "relaxed_in": "r²SCAN", "starting_structure": "a calculated one from the Alexandria database"}, "values": {"anisotropy_constant_MJ_per_m3": 0.17, "anisotropy_energy_meV_per_magnetic_atom": 0.031, "easy_axis": "c", "hard_axis": "[120]", "direction_is_clear_of_the_k_point_error": true, "spin_magnetisation_T": 0.14, "orbital_moments_μB": {"spins along c": {"Ti": -0.01, "Mn": 0.01}, "spins along a": {"Ti": -0.012, "Mn": 0.009}}}, "ground_state": {"method": "r²SCAN", "program": "dft", "energy_above_hull_meV_per_atom": 59, "magnetic_order": "ferrimagnetic", "kind_of_order_is_decided_in_this_method": false}, "notes_on_the_results": {"notes": ["In the calculated order, spins are opposed in 2/3 of the Mn–Mn pairs at 2.37 Å and in 2/3 at 2.55 Å. The real crystal's pattern can be another.", "Spin–orbit coupling is added to the collinear state by second variation. In r²SCAN the spin moments within atomic spheres are Ti −0.68; Mn 2.63 and −2.54 μB. The magnetic atoms are taken to be those of Mn.", "The easiest direction is c. Spins along a cost 0.0307 meV per magnetic atom more, and along [120], the hardest, 0.0580. The barrier between the first two is K = 0.174 MJ/m³, to within about 0.009 from the k-points and how they are summed. The order has less symmetry than the crystal, and these directions are for one of its domains.", "In meV per magnetic atom, the energy along a less that along c is made of +0.062 from spin–orbit coupling in second variation with smearing, −0.003 from removing the smearing and −0.028 from the dipolar fields between the atoms (without a sample's shape). Half the change in each element's spin–orbit energy is Ti −0.002, Mn +0.060, Ge +0.002. That splits what two elements cause together equally between them, and would add up to the first part if second order were exact.", "Orbital moments are means over a site's atoms, projected on orthogonalised (Löwdin) atomic orbitals, in second variation, and positive where parallel to the atom's spin.", "The anisotropy field 2|K|/M would be 3.04 T and the hardness 3.26, but no field, magnetic hardness or energy product is given as a value where μ₀M is under 0.2 T.", "The dipolar part is summed over the spin density of the run without spin–orbit coupling. It leaves out each atom's field on itself, taking an atom to be all the points that lie nearest to it. With touching spheres as the atoms, it would be −0.025 meV per magnetic atom, in place of −0.028.", "In its projected form, r²SCAN sees the spin density only along the direction that is being tested, so a tilt of the spins away from that direction has no exchange field. Symmetry lets the spins cant when they lie along some of these directions. The projected form leaves out the energy of that canting, which can exceed the whole anisotropy, and reverse its sign.", "The finest k-mesh has 2,048 points. The directions' energies are summed on it by tetrahedra, which have no smearing but converge more slowly with the k-mesh. The density, the spin and orbital moments and the elements' shares have a Gaussian smearing of 0.1 eV. The PAW data and the cutoff, of 528 eV, are the defaults of the DFT code.", "The remaining notes are on the crystal's structure and ground state.", "The magnetic order is undecided, since the runs disagree on how the lowest states rank.", "In its magnetic order, a distortion strains the crystal by up to 2.0% and shifts atoms by up to 0.04 Å, which is averaged out in the structure that is given."]}, "run_times": {"this_property": ["r²SCAN single point (12 atoms, 256 k-points, spin-polarised): 52 s on 4 vCPUs (Intel Xeon).", "NumPy and SciPy, dipolar sum over the spin density: 9 s on 4 vCPUs (Intel Xeon).", "r²SCAN single point with force-theorem magnetic anisotropy, continued from the converged state (12 atoms, 256 k-points, 2,048-point k-mesh for the non-self-consistent bands, spin-polarised): 11 min on 4 vCPUs (Intel Xeon).", "Together these used 47 vCPU-minutes."]}}